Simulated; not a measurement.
{"formula": "La4NBrCl4", "space_group": "C2/m", "property": "relaxed structure and formation energy", "method": {"name": "r²SCAN+rVV10", "program": "dft"}, "notes": ["A learned potential took the relaxation's first steps, and DFT finished it. No distortion of lower symmetry was looked for, except any that an order of spins or orbitals brings, so the crystal may be unstable against one.", "The hull is built from a list of measured and predicted phases of these elements, in the same method. Most of those were relaxed by a learned potential and then loosely by DFT, which in a few left the potential's cell as it was.", "A label such as La1 counts that element's sites, in the structure's order.", "Our list of phases has no other structure of this formula, so none was compared."], "caution": "Some of these results are doubtful; see the notes after them.", "values": {"formation_energy_eV_per_atom": -2.23, "energy_above_hull_meV_per_atom": 53, "cohesive_energy_eV_per_atom": 5.07, "band_gap_eV": 0.0, "states_at_fermi_level_per_eV_per_atom": 0.08, "unenhanced_sommerfeld_coefficient_mJ_per_K2_per_mol_of_atoms": 0.18, "density_g_per_cm3": 4.8, "volume_Å3_per_atom": 27.36, "magnetic_order": "none", "dimensions_of_bonding": 3, "is_polar": false, "nearest_neighbours_Å": {"La–N": 2.5, "La–Cl": 2.88, "La–Br": 3.13}, "neighbours": {"La1": "1 N at 2.50 Å, 5 Cl (2 at 2.88, 2 at 2.96 and 1 at 3.06 Å) and 4 La at 3.60 Å [LaNCl₅ octahedron, angles 78 to 98°]", "La2": "2 N at 2.60 Å (97° apart), 2 Cl at 2.89 and 2.94 Å, 2 Br at 3.13 Å and 5 La (1 at 3.43 and 4 at 3.60 Å) [LaN₂Cl₂Br₂ octahedron, angles 77 to 97°]", "N": "6 La (2 at 2.50 and 4 at 2.60 Å)", "Br": "4 La at 3.13 Å", "Cl1": "4 La (1 at 2.94, 2 at 2.96 and 1 at 3.06 Å)", "Cl2": "3 La (2 at 2.88 and 1 at 2.89 Å)"}, "lowest_mixture_of_other_formulas": [{"formula": "LaCl", "space_group": "P6_3/mmc", "share_of_atoms": 0.4, "formation_energy_eV_per_atom": -1.954, "structure_is_by_analogy": true}, {"formula": "La2NCl3", "space_group": "Ibam", "share_of_atoms": 0.3, "formation_energy_eV_per_atom": -2.616, "structure_is_from": "the Materials Project"}, {"formula": "La2NBr2Cl", "space_group": "Ibam", "share_of_atoms": 0.3, "formation_energy_eV_per_atom": -2.387, "structure_is_from": "our own calculations"}], "energy_above_that_mixture_meV_per_atom": 53}, "structure": {"cell": {"a": 17.62, "b": 3.897, "c": 8.33, "beta": 106.94}, "sites": [["La", "4i", 0.1483, 0, 0.0893], ["La", "4i", 0.5007, 0, 0.2064], ["N", "2a", 0, 0, 0], ["Br", "2c", 0, 0, 0.5], ["Cl", "4i", 0.3288, 0, 0.1603], ["Cl", "4i", 0.3294, 0, 0.6458]], "relaxed_in": "r²SCAN+rVV10", "before_relaxation": {"source": "a calculated one from the Open Quantum Materials Database", "space_group": "C2/m", "cell": {"a": 17.821, "b": 3.926, "c": 8.427, "beta": 105.74}, "sites": [["La", "4i", 0.1457, 0, 0.0875], ["La", "4i", 0.4984, 0, 0.2041], ["N", "2a", 0, 0, 0], ["Br", "2c", 0, 0, 0.5], ["Cl", "4i", 0.3278, 0, 0.1527], ["Cl", "4i", 0.3347, 0, 0.6548]]}}, "notes_on_the_results": {"notes": ["The states at the Fermi level are averaged over about 0.1 eV. Its bands overlap so little that this average may be what gives it most of them, so they and the Sommerfeld coefficient are only rough.", "Through its 1 N and 5 Cl, La1 shares edges with 8 La, and corners with 2 La (La–N/Cl–La 177 to 180°). Through its 2 N, 2 Br and 2 Cl, La2 shares edges with 8 La, and corners with 5 La (La–N/Cl/Br–La 177 to 180°).", "The formation energy is relative to double hcp La, N₂ molecules, solid Br₂ and Cl₂ molecules.", "No lower state came from starting with parallel spins.", "Any gap is under 0.05 eV, as the valence and conduction bands touch or nearly do.", "Its bands, in r²SCAN+rVV10, touch or overlap only slightly, and that functional can close a real gap."], "on_the_method": {"known_error": "On compounds with a large volume per atom in our tests, it missed measured formation enthalpies by 0.06 eV per atom and volumes by 1.7% on average. Its competing phases and elements may have used any of our builds. Put on one zero, their energies agreed within 0.13 meV per atom in nine of ten, but about one magnetic run in fifty ended in another state."}}, "run_times": {"relaxation_and_ground_state": ["The learned potential PET-MAD, first guess at the structure, which DFT may not use (10 atoms): 16 s on 4 vCPUs (AMD EPYC).", "r²SCAN+rVV10 single point, 2 runs (10 atoms): 8 s (80 k-points, light settings) and 9 s (36 k-points, spin-polarised) on 4 vCPUs (AMD EPYC).", "r²SCAN+rVV10 single point, 4 runs (10 atoms): from 10 s to 21 s (both of those: 80 k-points, spin-polarised, light settings) on 16 vCPUs (Intel Xeon), summing to 63 s.", "r²SCAN+rVV10 relaxation (10 atoms, 80 k-points, 6 steps): 10 s on 16 vCPUs (Intel Xeon).", "r²SCAN+rVV10 single point with band energies, 4 runs (10 atoms, 160 k-points): from 10 s (bands at 16 k-points) to 24 s (bands at 241 k-points) on 16 vCPUs (Intel Xeon), summing to 64 s.", "Together these used 39 vCPU-minutes."]}}